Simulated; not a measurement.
{"formula": "SrAl2O4", "space_group": "C2", "property": "spontaneous polarisation and its reversal", "method": {"name": "r²SCAN, by the Berry phase along a path from a relaxed non-polar structure, at 0 K", "program": "The DFT code, with our own scripts for that structure, the path, the branch and the barrier", "known_error": "In our tests on 22 ferroelectric phases, the polarisation at 0 K was typically 28% from the one measured at finite temperature and usually too high, by half or more in all five with barriers under 5 meV per atom. At worst it was 6.6 times the measured one in SrBi₂Ta₂O₉ and 3.5 times in Sn₂P₂S₆, or 1.9 and 2.3 times other published values, which we took up only after seeing those misses. No measurement tests the barrier or the field."}, "notes": ["The polarisation is the change from the reference, a non-polar structure halfway to the reversed crystal, on the one branch that the Berry phase follows over 6 points of a path from there to the crystal, which are interpolated and not relaxed. It is the charge that this route carries, and one that moves other atoms, or turns whole molecules, can give another size or the opposite sign.", "The reference was relaxed with its symmetry held, and is given with its own axes, origin and order of sites.", "The reference is the top of the path. Another route could be easier.", "The ideal field comes from the path's steepest slope of the energy against the polarisation, with the whole crystal turning over at once. Real crystals switch at far lower fields, by moving the walls between domains, if they don't break down first.", "Of six far references that were found, DFT was given only the two that a learned potential, PET-OMat, chose after relaxing each itself. No value here is the potential's.", "The remaining notes are on the crystal's structure and ground state.", "The gap in r²SCAN is typically 20 to 30% too narrow, by our tests."], "caution": "Some of these results are doubtful; see the notes after them.", "structure": {"cell": {"a": 8.974, "b": 5.069, "c": 8.502, "beta": 93.64}, "sites": [["Sr", "4c", 0.0126, 0, 0.2413], ["Al", "4c", 0.1659, 0.4799, 0.5529], ["Al", "4c", 0.1671, 0.5339, 0.9437], ["O", "2a", 0, 0.6722, 0], ["O", "2b", 0, 0.3044, 0.5], ["O", "4c", 0.1667, 0.6128, 0.7434], ["O", "4c", 0.1735, 0.1909, 0.9699], ["O", "4c", 0.1867, 0.7507, 0.4295]], "relaxed_in": "r²SCAN", "starting_structure": "a calculated one from the Materials Project"}, "values": {"spontaneous_polarisation_μC_per_cm2": 4.8, "switching_barrier_upper_bound_meV_per_atom": 28.0, "polar_well_depth_upper_bound_meV_per_atom": 28.0, "ideal_switching_field_upper_bound_MV_per_cm": 135, "its_components_along_the_axes_μC_per_cm2": {"b": -4.8}, "quanta_between_branches_μC_per_cm2": {"b": 42.1}, "shifts_along_the_polarisation_Å": {"Sr": 0.05, "Al1": -0.01, "Al2": 0.05, "O1": 0.24, "O2": -0.02, "O3": -0.52, "O4": 0.2, "O5": 0.2}, "reference_band_gap_eV": 4.24, "reference_energy_above_the_crystal_meV_per_atom": 28.0, "reference_structure": {"space_group": "C222_1", "cell": {"a": 5.027, "b": 8.945, "c": 8.69}, "sites": [["Sr", "4b", 0, 0.009, 0.25], ["Al", "8c", 0.0329, 0.3386, 0.4469], ["O", "4a", 0.2903, 0, 0], ["O", "4b", 0, 0.3626, 0.25], ["O", "8c", 0.2197, 0.1743, 0.4683]]}}, "ground_state": {"method": "r²SCAN", "program": "dft", "energy_above_hull_meV_per_atom": 15, "magnetic_order": "none"}, "notes_on_the_results": {"notes": ["The shifts of the crystal's sites run from the reference to the crystal, and are measured from the mean of the O atoms. The largest shift in any direction is 0.59 Å, of O.", "The path has a gap at every point that was calculated.", "Another reference, in space group C2/c, lies 93.7 meV per atom above the crystal. Its unrelaxed path's barrier is 288 meV per atom. By that route the polarisation would be 37.3 μC/cm² along +b, since other atoms end in other places, and so more or less charge is carried across the crystal.", "Another reference, in space group P-1, lies 165 meV per atom above the crystal. Its unrelaxed path's barrier is 375 meV per atom. By that route the polarisation would be 67.9 μC/cm² along −b, since other atoms end in other places, and so more or less charge is carried across the crystal.", "Another reference, in space group P-1, lies 168 meV per atom above the crystal. Its unrelaxed path's barrier is 464 meV per atom. It gives the same polarisation.", "The search went on to far references, which take a large shear, or a shift of over 1.2 Å for some atom or 0.56 Å as a root mean square. Their paths' values are printed only for comparison, since a real crystal may well not switch by so long a route.", "A far one, in space group Cccm, lies 171 meV per atom above the crystal. Its unrelaxed path's barrier is 765 meV per atom, and it carries 37.3 μC/cm².", "A far one, in space group Cmmm, lies 786 meV per atom above the crystal. Its unrelaxed path's barrier is 786 meV per atom, and it carries 67.9 μC/cm².", "The remaining notes are on the crystal's structure and ground state.", "The crystal lies 15 meV per atom above another structure of this formula, a measured one (COD 2002284) in space group P2_1."]}, "run_times": {"this_property": ["r²SCAN relaxation, 5 runs (14 atoms): from 11 s (48 k-points, 2 steps) to 22 s (48 k-points, 7 steps) on 4 vCPUs (AMD EPYC), summing to 87 s.", "r²SCAN relaxation, 7 runs (14 atoms): from 8 s (48 k-points, 2 steps) to 16 s (60 k-points, 5 steps) on 16 vCPUs (AMD EPYC), summing to 78 s.", "r²SCAN single point, 2 runs (14 atoms): 14 s (240 k-points) and 21 s (180 k-points) on 4 vCPUs (AMD EPYC).", "r²SCAN single point, 3 runs (14 atoms): from 7 s (240 k-points) to 14 s (196 k-points) on 16 vCPUs (AMD EPYC), summing to 31 s.", "r²SCAN single point with band energies, 8 runs (14 atoms): from 6 s (48 k-points, bands at 13 k-points) to 20 s (48 k-points, bands at 77 k-points) on 4 vCPUs (AMD EPYC), summing to 81 s.", "r²SCAN single point with band energies, 4 runs (14 atoms): from 8 s (72 k-points, bands at 82 k-points) to 16 s (60 k-points, bands at 177 k-points) on 16 vCPUs (AMD EPYC), summing to 48 s.", "r²SCAN single point with Berry-phase polarisation, 35 runs (14 atoms): from 15 s to 51 s (both of those: 75 k-points) on 4 vCPUs (AMD EPYC), summing to 19 min.", "r²SCAN single point with Berry-phase polarisation, 10 runs (14 atoms, 245 k-points): 16 to 24 s each on 16 vCPUs (AMD EPYC), summing to 3.4 min.", "The learned potential PET-OMat, screening of polarisation-switching paths (14 atoms, 6 paths): 1.7 min on 4 vCPUs (AMD EPYC).", "Together these used 3.2 vCPU-hours."]}}